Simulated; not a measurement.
{"formula": "Ba2NiRh2", "space_group": "Immm", "property": "altermagnetism and spin splitting", "method": {"name": "r²SCAN", "program": "dft", "known_error": "Its classing of a given order agreed with a second analysis for all 137 antiferromagnets in our tests, so it is as sure as the calculated order and structure."}, "caution": "The crystal's structure or ground state is in some doubt; see the notes after the results.", "values": {"is_altermagnet": false, "largest_spin_moment_within_a_sphere_μB": 0.35}, "structure": {"cell": {"a": 4.432, "b": 5.263, "c": 10.057}, "sites": [["Ba", "4i", 0, 0, 0.3094], ["Ni", "2b", 0, 0.5, 0.5], ["Rh", "4g", 0, 0.2467, 0]], "relaxed_in": "r²SCAN", "starting_structure": "a calculated one from the Alexandria database"}, "ground_state": {"method": "r²SCAN", "program": "dft", "energy_above_hull_meV_per_atom": 76, "magnetic_order": "antiferromagnetic"}, "notes_on_the_results": {"notes": ["In the calculated order, spins are parallel out to 2.67 Å, and opposed in all of the Rh–Rh pairs at 4.43 Å and in all at 5.14 Å. The real crystal's pattern can be another.", "It isn't an altermagnet, since a translation takes one spin's atoms to the other's, which makes the two spins' bands the same at every k-point. None of the orders that were searched is one.", "The remaining notes are on the crystal's structure and ground state.", "DFT often gives a metal weak moments that the real one lacks, so this one's may not be real.", "The ground state leaves out spin–orbit coupling, which is strong on Rh, and can change or remove the moments, and with them the order and any gap."]}}